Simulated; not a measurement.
{"formula": "C2H9Ag2N2S3Sb", "space_group": "Pc", "property": "dielectric response", "method": {"name": "r²SCAN perturbation theory for the field, and r²SCAN+rVV10 finite displacements for the vibrations, at 0 K", "program": "dft", "known_error": "In our tests against measurements, in r²SCAN, electronic permittivities under 5, in transition metals' compounds, were typically 10% off (4 crystals), and static ones under 20 were 4% off (85, mostly measured at room temperature), but no tested crystal was molecular or hydrogen-bonded."}, "notes": ["Harmonic stretches of bonds to H lie several per cent above the real ones.", "Any group that turns in the real crystal, and would add to the static permittivity, is held here in one orientation.", "The indices and the reflectance, at normal incidence, hold well below the gap and above the vibrations, and the polarisability is by Clausius and Mossotti's relation. A single permittivity is a mean over directions, and the single index and the reflectance follow from the mean electronic permittivity. The principal indices are listed lowest first, and the birefringence is their spread.", "Tensors have x along a and y in the plane of a and b, and a Born tensor is that of the atom at its site's listed position, with a row for each direction of the field. An element's sites are numbered in the structure's order.", "The listed frequencies are harmonic, at Γ and transverse, with each degenerate set given once. Stability away from Γ wasn't calculated.", "The static permittivity is for a cell that keeps its shape, so it leaves out any part from a piezoelectric strain.", "The values leave out spin–orbit coupling.", "The remaining notes are on the crystal's structure and ground state.", "r²SCAN+rVV10 puts Cu's and Ag's filled d levels too high, so such a compound's gap is typically 0.6 to 1.1 eV too narrow, and can close."], "values": {"static_permittivity": 7.78, "electronic_permittivity": 4.79, "ionic_permittivity": 3.0, "refractive_index": 2.19, "principal_refractive_indices": [1.976, 2.248, 2.324], "birefringence": 0.348, "reflectance_below_the_gap": 0.139, "electronic_polarisability_Å3_per_formula_unit": 31.2, "static_permittivity_tensor": [[9.33, 0, -0.07], [0, 5.32, 0], [-0.07, 0, 8.7]], "electronic_permittivity_tensor": [[5.19, 0, 0.17], [0, 3.91, 0], [0.17, 0, 5.26]], "born_charges_e": [{"site": "Ag1", "mean": 0.68, "tensor": [[0.75, 0.17, 0.15], [0.01, 0.54, -0.01], [0.24, -0.14, 0.74]]}, {"site": "Ag2", "mean": 0.94, "tensor": [[1.14, 0.18, 0.06], [0.04, 0.51, -0.02], [-0.11, 0.05, 1.18]]}, {"site": "Sb", "mean": 2.51, "tensor": [[2.99, -0.7, -0.1], [-0.44, 1.03, -0.09], [0.25, -0.22, 3.5]]}, {"site": "C1", "mean": 0.48, "tensor": [[0.19, -0.09, -0.07], [-0.03, 0.98, 0.23], [-0.06, 0.18, 0.27]]}, {"site": "C2", "mean": 0.42, "tensor": [[0.22, 0.05, -0.12], [-0.04, 0.74, -0.3], [-0.06, -0.22, 0.29]]}, {"site": "N1", "mean": -1.14, "tensor": [[-0.92, 0.08, 0.18], [0.04, -1.29, -0.1], [0.16, -0.18, -1.21]]}, {"site": "N2", "mean": -1.07, "tensor": [[-1.1, -0.07, 0.25], [-0.08, -0.89, -0.22], [0.21, -0.1, -1.21]]}, {"site": "H1", "mean": 0.54, "tensor": [[0.94, -0.34, -0.19], [-0.51, 0.4, 0.14], [-0.07, 0.07, 0.28]]}, {"site": "H2", "mean": -0.07, "tensor": [[0.05, 0.02, 0.03], [0.06, -0.02, -0.11], [0.05, -0.08, -0.25]]}, {"site": "H3", "mean": 0.39, "tensor": [[0.57, -0.18, -0.05], [-0.33, 0.29, -0.05], [-0.12, -0.04, 0.3]]}, {"site": "H4", "mean": 0.0, "tensor": [[-0.12, 0.05, 0.02], [0.12, 0.05, 0.02], [0, -0.01, 0.07]]}, {"site": "H5", "mean": 0.02, "tensor": [[-0.09, 0.06, 0.03], [0.12, 0.07, 0.01], [0.01, 0.02, 0.08]]}, {"site": "H6", "mean": 0.53, "tensor": [[0.95, 0.34, 0.1], [0.52, 0.33, 0.18], [0.01, 0.03, 0.32]]}, {"site": "H7", "mean": 0.03, "tensor": [[0.07, -0.02, 0.04], [-0.01, 0.13, 0.05], [0.07, 0.07, -0.11]]}, {"site": "H8", "mean": 0.39, "tensor": [[0.57, 0.26, 0.05], [0.38, 0.32, -0.03], [0.06, -0.02, 0.27]]}, {"site": "H9", "mean": 0.78, "tensor": [[0.26, 0, -0.37], [-0.02, 0.32, 0.33], [-0.31, 0.25, 1.75]]}, {"site": "S1", "mean": -1.73, "tensor": [[-2.99, 0, -0.2], [0.23, -0.71, 0.03], [-0.46, -0.09, -1.48]]}, {"site": "S2", "mean": -1.85, "tensor": [[-1.69, 0.09, -0.27], [0, -1.33, 0.24], [-0.15, 0.78, -2.51]]}, {"site": "S3", "mean": -1.86, "tensor": [[-1.81, 0.29, 0.47], [0.05, -1.48, -0.37], [0.29, -0.75, -2.28]]}], "infrared_active_frequencies_cm-1": [30, 36, 42, 48, 54, 56, 66, 67, 69, 72, 79, 82, 84, 91, 91, 98, 101, 103, 110, 113, 117, 122, 140, 154, 161, 173, 181, 191, 196, 203, 206, 207, 215, 216, 223, 237, 242, 260, 261, 265, 290, 297, 298, 308, 310, 325, 331, 335, 351, 422, 423, 464, 507, 597, 615, 794, 799, 931, 941, 960, 981, 1022, 1044, 1050, 1053, 1094, 1097, 1100, 1116, 1197, 1199, 1286, 1296, 1315, 1321, 1336, 1340, 1373, 1379, 1419, 1429, 1480, 1491, 1512, 1514, 1555, 1555, 1626, 1627, 1633, 1635, 1681, 1682, 2370, 2393, 2990, 2991, 3025, 3025, 3035, 3037, 3082, 3085, 3198, 3202, 3224, 3224, 3344, 3347, 3428, 3428], "permittivity_that_each_adds": [0.01, 0.02, 0.01, 0.24, 0.03, 0.04, 0.0, 0.02, 0.0, 0.08, 0.1, 0.0, 0.02, 0.0, 0.05, 0.0, 0.0, 0.06, 0.04, 0.2, 0.05, 0.01, 0.0, 0.24, 0.0, 0.0, 0.19, 0.05, 0.0, 0.19, 0.0, 0.01, 0.0, 0.02, 0.3, 0.04, 0.01, 0.02, 0.02, 0.01, 0.07, 0.35, 0.0, 0.23, 0.03, 0.02, 0.0, 0.04, 0.0, 0.0, 0.03, 0.01, 0.0, 0.0, 0.0, 0.0, 0.0, 0.0, 0.0, 0.0, 0.01, 0.0, 0.0, 0.0, 0.02, 0.0, 0.0, 0.0, 0.0, 0.0, 0.0, 0.0, 0.0, 0.0, 0.0, 0.0, 0.0, 0.0, 0.0, 0.0, 0.0, 0.0, 0.0, 0.0, 0.0, 0.0, 0.0, 0.0, 0.0, 0.0, 0.0, 0.0, 0.0, 0.04, 0.0, 0.0, 0.0, 0.0, 0.0, 0.0, 0.0, 0.0, 0.0, 0.0, 0.0, 0.0, 0.01, 0.0, 0.0, 0.0, 0.0], "other_optical_frequencies_cm-1": [], "highest_polar_longitudinal_frequency_cm-1": 3431}, "structure": {"cell": {"a": 6.103, "b": 11.89, "c": 7.395, "beta": 119.11}, "sites": [["Ag", "2a", 0, 0.1046, 0], ["Ag", "2a", 0.4094, 0.115, 0.91], ["Sb", "2a", 0.5943, 0.1062, 0.4942], ["C", "2a", 0.1471, 0.4829, 0.7966], ["C", "2a", 0.9059, 0.4496, 0.1853], ["N", "2a", 0.1093, 0.3721, 0.7015], ["N", "2a", 0.9395, 0.339, 0.2863], ["H", "2a", 0.0692, 0.2913, 0.2686], ["H", "2a", 0.2054, 0.478, 0.9621], ["H", "2a", 0.275, 0.3296, 0.7595], ["H", "2a", 0.2967, 0.4729, 0.2844], ["H", "2a", 0.7518, 0.4935, 0.191], ["H", "2a", 0.7739, 0.2944, 0.2274], ["H", "2a", 0.8529, 0.4362, 0.023], ["H", "2a", 0.9948, 0.3248, 0.7364], ["H", "2a", 1.0049, 0.3509, 0.4496], ["S", "2a", 0.0155, 0.1004, 0.5368], ["S", "2a", 0.3906, 0.2323, 0.1961], ["S", "2a", 0.6533, 0.2365, 0.7694]], "relaxed_in": "r²SCAN+rVV10", "starting_structure": "a measured one from the Crystallography Open Database"}, "ground_state": {"method": "r²SCAN+rVV10", "program": "dft", "energy_above_hull_meV_per_atom": 50, "magnetic_order": "none"}, "notes_on_the_results": {"notes": ["Light that passes straight through the layers has indices of 2.248 and 2.324, which differ by 0.076.", "For a field straight across the layers the static permittivity is 5.32. Of the 3.00 that the ions add to the mean permittivity, 0.35 comes from the vibration at 297 cm⁻¹ (kinetic energy 77% S and 19% Sb), 0.30 from that at 223 cm⁻¹ (39% N, 25% H and 25% S) and 0.24 from that at 48 cm⁻¹ (81% Ag). The polar vibrations' mean frequency, weighted by what each adds and taken over inverse squares, is 111 cm⁻¹. That leaves out those under 48 cm⁻¹, which together add only 0.04.", "The lowest optical vibration's kinetic energy is 55% Ag, 25% Sb and 17% S, and the highest one's 92% H."]}, "run_times": {"this_property": ["r²SCAN+rVV10 finite-difference Γ-point phonons with their ground state (38 atoms, 40 k-points): 21 min on 16 vCPUs (Intel Xeon).", "r²SCAN DFPT permittivity and Born charges with their ground state (38 atoms, 40 k-points, further k-points of its own for the field's response): 1.8 min on 16 vCPUs (Intel Xeon).", "Together these used 6.1 vCPU-hours."]}}